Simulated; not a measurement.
{"material": "amorphous Zn₅₀In₂₉Ga₂₁ oxide", "nominal_atomic_percent": {"Ga": 9.33, "In": 12.89, "O": 55.56, "Zn": 22.22}, "how_its_cells_were_made": "The learned potential PET-MAD-S 1.6 cooled 6 melts of about 99 atoms (starting temperature 2900 to 3900 K) at 64 to 86 K/ps, with its pressure corrected to DFT's, to 45% of their starting temperature, and then to 300 K in a few ps. VASP, in r²SCAN+rVV10 without spin, then relaxed each glass's atoms and volume at 0 K. Springs kept the hot anions from pairing. So fast a quench leaves more disorder than a real glass has, and the composition may really crystallise or unmix.", "cell": "Number 6 of 6. One cell's values scatter about the glass's.", "atoms_in_the_cell": {"Ga": 9, "In": 13, "O": 55, "Zn": 22}, "structure": {"method": "A learned potential's quench, last relaxed in r²SCAN+rVV10 by our DFT code.", "cubic_cell_side_angstrom": 10.815, "positions_angstrom": {"Ga": [[6.22, 0.52, 6.24], [3.88, 9.98, 8.61], [5.79, 5.82, 5.72], [6.07, 0.68, 2.8], [5.36, 5.98, 1.46], [2.49, 6.88, 7.29], [4.47, 2.93, 6.4], [10.47, 6.92, 1.44], [8.92, 1.42, 2.34]], "In": [[2.91, 5.23, 4.51], [10.63, 6.31, 4.93], [10.77, 3.72, 7.55], [7.97, 8.77, 5.15], [5.33, 8.51, 3.09], [3.19, 2.17, 9.32], [6.25, 2.88, 0.6], [1.18, 5.06, 10.11], [2.99, 10.58, 0.95], [3.39, 0.48, 4.23], [3.2, 3.21, 1.94], [8.27, 8.89, 1.82], [3.48, 7.46, 10.29]], "O": [[5.04, 8.74, 9.56], [1.62, 10.47, 5.05], [4.21, 3.26, 0.03], [6.2, 2.29, 6.7], [1.56, 9.38, 2.23], [4.75, 4.26, 5.16], [7.29, 1.14, 1.43], [5.47, 0.64, 4.54], [4.09, 3.55, 8.07], [1.88, 3.72, 3.53], [7.14, 9.7, 3.38], [6.72, 4.63, 1.64], [3.84, 9.12, 4.38], [5.0, 10.26, 1.81], [9.94, 8.42, 0.52], [9.92, 9.65, 5.11], [1.0, 7.53, 6.37], [2.5, 9.25, 10.17], [1.09, 0.53, 10.79], [6.12, 7.66, 5.24], [7.48, 9.24, 10.71], [2.42, 0.46, 8.22], [10.02, 4.51, 3.96], [7.13, 5.09, 4.43], [6.71, 7.23, 2.11], [5.2, 6.12, 10.4], [5.03, 10.33, 7.15], [1.64, 6.86, 3.91], [8.16, 6.85, 9.25], [1.34, 6.63, 0.76], [7.83, 10.54, 6.33], [8.81, 4.08, 6.81], [2.56, 6.11, 8.95], [9.54, 7.34, 3.07], [10.8, 1.95, 6.2], [5.25, 2.39, 2.5], [3.79, 6.47, 5.99], [6.37, 5.42, 7.43], [4.08, 7.55, 1.57], [9.46, 5.41, 1.16], [9.08, 7.21, 6.15], [1.21, 3.0, 9.12], [3.1, 1.96, 5.72], [10.2, 5.04, 9.09], [9.7, 10.55, 2.33], [9.79, 2.59, 1.3], [8.58, 1.89, 4.1], [4.37, 0.5, 10.05], [4.18, 5.07, 2.64], [1.4, 3.77, 0.9], [1.07, 4.8, 6.08], [3.18, 8.58, 7.51], [7.13, 3.77, 9.69], [10.26, 9.54, 8.5], [2.7, 1.2, 2.41]], "Zn": [[0.38, 2.27, 0.05], [0.31, 10.02, 3.65], [6.5, 7.57, 9.75], [5.21, 4.74, 9.06], [2.11, 8.53, 5.06], [1.63, 0.91, 6.56], [8.33, 6.01, 7.48], [9.05, 8.59, 9.58], [0.67, 3.19, 4.85], [4.66, 8.64, 6.19], [8.58, 5.07, 10.25], [5.85, 10.2, 10.76], [10.73, 4.06, 2.2], [8.08, 5.77, 2.72], [10.39, 8.75, 6.82], [8.45, 3.69, 4.89], [9.33, 0.72, 5.54], [0.17, 9.98, 0.93], [7.23, 3.48, 7.77], [2.28, 7.56, 2.25], [5.81, 3.97, 3.46], [1.07, 10.19, 9.17]]}}, "density": {"method": "The volume that VASP's r²SCAN+rVV10 gave after the learned potential's quench.", "known_error": "It was 4% from the measured density (root mean square) in 45 oxide glasses and dense films.", "g_per_cm3": 5.83}, "thermal_conductivity": {"method": "Calculated by the harmonic theory of Allen and Feldman, in r²SCAN+rVV10 without spin, by our plane-wave PAW DFT code. That relaxed the cell's atoms again at its volume, to 0.003 eV/Å, and found its force constants by perturbation theory, at 500 eV and Γ. They were interpolated to 4×4×4 wavevectors, with the long-ranged forces of the Born charges. A mode's diffusivity sums its couplings to the others by the heat flux, and we gave that sum's delta function a Gaussian's standard deviation of 0.98 meV, which is four spacings of the lower half of the modes. The modes have Bose–Einstein statistics, and the structure is frozen at every temperature. Anharmonicity, the long free paths of sound waves, any electrons' heat and a film's interfaces are left out.", "known_error": "It usually reads low, and it failed its check on films. For about 55 bulk oxide glasses at room temperature, it gave a median 0.8 of the measured value, and 0.65 to 1.1 for eight in ten. About a quarter of those were measured as diffusivities, which we multiplied by our own heat capacities. For 19 oxide and nitride films the median was 0.8 too, but that range was 0.5 to 1.6, and it predicted the changes between one laboratory's films no better than assuming none. In–Zn and In–Ga–Zn oxides read 0.45 to 0.75, and no oxide of Hf or Zr could be checked. Other temperatures are nearly unchecked, and the cold values can be much lower still, as Si₃N₄'s was at 100 K.", "at_300_k_w_per_m_k": 0.77, "along_x_y_and_z_at_300_k_w_per_m_k": [0.777, 0.713, 0.82], "by_temperature_w_per_m_k": {"100 K": 0.449, "150 K": 0.582, "200 K": 0.671, "250 K": 0.73, "300 K": 0.77, "400 K": 0.818, "500 K": 0.844, "600 K": 0.859}}, "dielectric_response": {"method": "Perturbation theory in r²SCAN+rVV10 by our DFT code, on a shifted 2×2×2 mesh, with the ions' part from the harmonic modes at Γ. One soft mode can dominate that part in a cell.", "known_error": "These weren't themselves checked against measurements. In 356 oxide cells both constants were a median 2% above those of a method in VASP, whose static constant erred by about 25% against measured oxides. That one was 1.6 to 1.8 times too high for five of nine films with much La or Zr, and only 0.4 to 0.6 of the four highest measured constants, those of Nb₂O₅, SrTa₂O₆, LaLuO₃ and a bismuth borate.", "electronic_dielectric_constant": 4.1, "static_dielectric_constant": 14.2, "mean_born_charges_e": {"Ga": 2.92, "In": 3.17, "O": -2.06, "Zn": 2.09}}, "run_times": ["r²SCAN+rVV10 relaxation, perturbation theory with a field and Allen–Feldman sums in our DFT code (99 atoms): 726 s on 16 vCPUs (AMD EPYC)."]}